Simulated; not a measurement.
{"formula": "Y2O3", "space_group": "P2_1/m", "property": "orbital make-up of the electronic states", "method": {"name": "r²SCAN, with Löwdin's projections of the states", "program": "our DFT code", "known_error": "In our tests on 61 crystals, our DFT code and VASP agreed within 0.05 eV on a centre and 1 point on a share nine times in ten, but another choice of orbitals often changes a share by 10 to 60% of itself, and typically moves a centre by 0.1 eV, or by 0.3 for an early metal's d and 0.7 for a metal's p."}, "notes": ["Our DFT code projects the states on free atoms' orbitals, made orthogonal by Löwdin's method, and our own script averages over energy, so counts and shares are approximate.", "A shell's centre is the mean energy of the middle 80% of its filled states, over all its element's atoms, and its marks are the means around their 10% and 90% points. Its count includes its share of the bonds, so a formally empty shell has one too.", "What a shell has below the lowest energy that is counted, as in the 2s bands of N, O and F, is left out, so its count can be short.", "Energies are from the valence-band top, and states are counted down to −12 eV. A shell may have gaps between its marks, so its centre is a mean and needn't be a level. Weight in a distant band can pull a mark far out, and the centre too.", "The shares of the highest filled and the lowest empty state are means over any states that are degenerate with them. Those within 0.3 eV can differ, since a flatter band nearby can outweigh that state.", "The rest of the states lies in shells that aren't named, such as most elements' outer s, or in no orbital, as between the atoms. Most metals' empty p shells aren't projected on, so their neighbours' counts and shares take in part of that weight.", "The d shell of Y is wide enough to take in part of the neighbours' states, so its weight in the filled states can be too high.", "The remaining notes are on the crystal's structure and ground state.", "The gap in r²SCAN is typically 20 to 30% too narrow, by our tests."], "caution": "The crystal's structure or ground state is in some doubt; see the notes after the results.", "values": {"filled_shells": {"Y 4d": {"electrons_per_atom": 1.2, "centre_eV": -2.33, "lower_mark_eV": -3.2, "upper_mark_eV": -1.2}, "O 2p": {"electrons_per_atom": 4.9, "centre_eV": -1.75, "lower_mark_eV": -3.0, "upper_mark_eV": -0.6}}, "shares_within_0.3_eV_of_the_valence_band_top_percent": {"O 2p": 94, "Y 4d": 4, "the rest": 3}, "shares_within_0.3_eV_of_the_conduction_band_bottom_percent": {"Y 4d": 80, "O 2p": 12, "the rest": 8}, "shares_of_the_highest_filled_state_percent": {"O 2p": 95, "Y 4d": 2, "the rest": 3}, "shares_of_the_lowest_empty_state_percent": {"Y 4d": 80, "O 2p": 12, "the rest": 8}}, "structure": {"cell": {"a": 8.542, "b": 3.472, "c": 14.324, "beta": 98.76}, "sites": [["Y", "2e", 0.0051, 0.25, 0.1075], ["Y", "2e", 0.3169, 0.25, 0.492], ["Y", "2e", 0.3191, 0.25, 0.7845], ["Y", "2e", 0.3681, 0.25, 0.0634], ["Y", "2e", 0.6796, 0.25, 0.7192], ["Y", "2e", 0.9554, 0.25, 0.384], ["O", "2e", 0.1264, 0.25, 0.9644], ["O", "2e", 0.1805, 0.25, 0.3147], ["O", "2e", 0.2174, 0.25, 0.6306], ["O", "2e", 0.4678, 0.25, 0.9265], ["O", "2e", 0.4861, 0.25, 0.2286], ["O", "2e", 0.5627, 0.25, 0.571], ["O", "2e", 0.7981, 0.25, 0.8712], ["O", "2e", 0.8454, 0.25, 0.2166], ["O", "2e", 0.8796, 0.25, 0.5315]], "relaxed_in": "r²SCAN", "starting_structure": "a calculated one from the Alexandria database"}, "ground_state": {"method": "r²SCAN", "program": "our DFT code", "energy_above_hull_meV_per_atom": 41, "magnetic_order": "none"}, "notes_on_the_results": {"notes": ["The remaining notes are on the crystal's structure and ground state.", "The crystal lies 41 meV per atom above another structure of this formula, a measured one (COD 1513300) in space group Ia-3."]}, "run_times": {"this_property": ["Our DFT code, r²SCAN single point with density of states (30 atoms, 63 k-points, 448-point k-mesh for the density of states): 74 s on 16 vCPUs (AMD EPYC)."]}}